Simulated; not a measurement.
{"formula": "Ga4Se3S", "space_group": "P6_3mc", "property": "point defect", "of": {"defect": "S vacancy"}, "method": {"name": "DD-RSH-CAM supercell at one k-point, with the atoms held where r²SCAN+rVV10 left them after a search in PBEsol, and corrected for its size", "program": "VASP 6.6.1, with our DFT code for the band gap and the permittivities, and pydefect 0.10.1 for the correction", "known_error": "Seven anion vacancies' levels were 0.2 eV from measured ones on average."}, "notes": ["Charges from +2 to −2 were calculated, in a supercell of 144 atoms whose images lie 11.1 Å apart. There, at one mean-value k-point, away from Γ, VASP relaxed 15 defect structures with PBEsol, and then, with r²SCAN+rVV10, the best at each charge that the defect held. A relaxation stops, often at its first step in the second functional, once it is predicted to gain under 4 meV more in the first or 8 meV in the second, and that gain is counted. One that runs out of steps may have up to 50 meV left. The size correction (after Kumagai and Oba) uses a static permittivity taken as 5.9 to 10.2 by axis. In our DFT code's perturbation theory with r²SCAN a polar vibration is too near zero in frequency to fix the permittivity, and that vibration is taken as real and very soft.", "The exact exchange is cut off at 9.4 Å, the radius of a sphere of the supercell's volume, but the nearest images lie only 11.1 Å apart. A bond's or an ion's electrons spread over an Å or two, so they partly exchange with their own copies, which lowers the valence band, and can put a level in DD-RSH-CAM too high in the gap by perhaps 0.2 eV.", "The remaining notes are on the crystal's structure and ground state.", "The gap in r²SCAN+rVV10 is typically 20 to 30% too narrow, by our tests."], "caution": "Some of these results are doubtful; see the notes after them.", "structure": {"cell": {"a": 3.712, "c": 31.907}, "sites": [["Ga", "2a", 0, 0, 0], ["Ga", "2a", 0, 0, 0.0763], ["Ga", "2b", "1/3", "2/3", 0.2467], ["Ga", "2b", "1/3", "2/3", 0.3228], ["Se", "2a", 0, 0, 0.2098], ["Se", "2a", 0, 0, 0.3597], ["Se", "2b", "1/3", "2/3", 0.9632], ["S", "2b", "1/3", "2/3", 0.108]], "relaxed_in": "r²SCAN+rVV10", "starting_structure": "a calculated one, made by putting other elements into a structure from the Materials Project or the Crystallography Open Database and relaxing it with the learned potential PET-OMat"}, "values": {"stable_charges": null, "transition_levels": null}, "ground_state": {"method": "r²SCAN+rVV10", "program": "our DFT code", "energy_above_hull_meV_per_atom": 8, "magnetic_order": "none"}, "notes_on_the_results": {"notes": ["VASP then ran DD-RSH-CAM on three of the defect's structures and on the perfect cell, with the atoms held. Those are the states that were stable in r²SCAN or might become so, and the hybrid hasn't tested any other charge. The valence-band top is the perfect cell's highest level, moved by r²SCAN's step from its k-point to the true top, and the gap of 2.3 eV is DD-RSH-CAM's by our DFT code. DD-RSH-CAM's share of exact exchange falls from 100% at short range to 15% at long range, which is the inverse of the crystal's electronic permittivity, and is half way between at 0.4 Å.", "Its levels in DD-RSH-CAM aren't settled, since the exact exchange reaches too far for a supercell of this shape.", "Counting from the valence-band top, the study from r²SCAN+rVV10's energies, in HSE06's gap of 2.0 eV, has (0/−1) at 1.14 eV; (−1/−2) at 1.20 eV. That puts (0/−1) 0.84 eV and (−1/−2) 0.78 eV below HSE06's conduction-band bottom.", "These further numbers aren't settled. By DD-RSH-CAM's own states, at 0, −1 and −2, (0/−1) lies 0.62 eV below the conduction-band bottom, and (−1/−2) lies 0.42 eV below the conduction-band bottom."]}, "run_times": {"this_property": ["Our DFT code, r²SCAN DFPT permittivity and Born charges with their ground state (16 atoms, 64 k-points, 200-point k-mesh for the density and further k-points of its own for the field's response): 1.8 min on 4 vCPUs (AMD EPYC 9R45).", "Our DFT code, RPA@r²SCAN dielectric matrix at one q-point with its ground state (16 atoms, 9 k-points, 1,588 empty bands, 150 eV screening cutoff): 6.1 min on 16 vCPUs (Intel Xeon).", "Our DFT code, DD-RSH-CAM single point (16 atoms, 36 k-points): 91 s on 16 vCPUs (Intel Xeon).", "Our DFT code, DD-RSH-CAM's screened stand-in single point with band energies (16 atoms, 36 k-points, bands at 1 k-point): 66 s on 16 vCPUs (AMD EPYC).", "Our DFT code, r²SCAN single point, 2 runs (16 atoms): 29 s (36 k-points) and 29 s (200 k-points) on 4 vCPUs (AMD EPYC).", "Our DFT code, r²SCAN single point with band energies, 4 runs (16 atoms): from 13 s (64 k-points, bands at 4 k-points) to 38 s (36 k-points, bands at 42 k-points) on 4 vCPUs, summing to 99 s.", "Our DFT code, HSE06 single point with band energies (16 atoms, 36 k-points, bands at 1 k-point): 1.7 min on 16 vCPUs (Intel Xeon).", "Our DFT code, r²SCAN DFPT Γ-point phonons, permittivity and Born charges with their ground state (16 atoms, 64 k-points, 200-point k-mesh for the density and further k-points of its own for the field's response): 5.1 min on 4 vCPUs (AMD EPYC 9R45).", "pydefect, finite-size charge corrections, 15 runs: 2 to 4 s each on 4 vCPUs, summing to 48 s.", "Its runs, timed or not, include those on the perfect crystal, and the semilocal search for the defect's structures."]}}